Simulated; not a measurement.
{"formula": "C17H19IrOS", "space_group": "P-1", "property": "Bader charges", "method": {"name": "r²SCAN+rVV10, with Bader's analysis of the density", "program": "our DFT code", "known_error": "In our tests on over 100 crystals, our DFT code's and VASP's mean charges of an element differed by 0.01 e in the median, and by about 0.3 e at most, in perchlorates, where our DFT code's match a calculation with all the electrons."}, "notes": ["Sites are numbered by element in the order of the structure's list, and are given only where an element's atoms differ by 0.05 e or more.", "A Bader charge is not an oxidation state: in a salt it's usually smaller, and in an alloy it also counts how the atoms share the space.", "Our own script averages the atoms' charges, and gives any maximum of the density on a bond between two like atoms of a non-metal or metalloid to those atoms.", "The values leave out spin–orbit coupling.", "The remaining notes are on the crystal's structure and ground state.", "In a crystal of molecules, the gap in r²SCAN+rVV10 was typically 35 to 45% narrower than by G₀W₀ in our tests."], "values": {"mean_charges_e": {"Ir": 0.59, "H": 0.04, "C": 0.0, "O": -1.2, "S": -0.2}, "charges_of_unlike_sites_e": {"C1": -0.09, "C2": -0.09, "C3": 0.92, "C4": -0.01, "C5": -0.12, "C6": 0.0, "C7": -0.01, "C8": -0.11, "C9": -0.03, "C10": -0.08, "C11": 0.0, "C12": -0.13, "C13": -0.06, "C14": -0.04, "C15": 0.01, "C16": -0.07, "C17": -0.04}, "mean_basin_volumes_Å3": {"Ir": 17.6, "H": 6.7, "C": 9.8, "O": 18.2, "S": 22.0}}, "structure": {"cell": {"a": 8.724, "b": 9.242, "c": 10.257, "alpha": 67.29, "beta": 77.24, "gamma": 73.31}, "sites": [["Ir", "2i", 0.11, 0.3155, 0.1156], ["H", "2i", 0.0781, 0.6219, 0.5433], ["H", "2i", 0.0967, 0.0016, 0.0364], ["H", "2i", 0.1068, 0.8166, 0.4418], ["H", "2i", 0.1514, 0.8317, 0.1872], ["H", "2i", 0.15, 1.045, 0.6954], ["H", "2i", 0.1832, 0.8706, 0.8472], ["H", "2i", 0.2242, 0.6938, 0.5818], ["H", "2i", 0.1938, 0.3841, 0.4066], ["H", "2i", 0.2602, 0.8585, 0.6763], ["H", "2i", 0.3003, 0.9289, 0.0672], ["H", "2i", 0.2874, 0.189, 0.5094], ["H", "2i", 0.3327, 0.3754, 0.5933], ["H", "2i", 0.3392, 0.5859, 0.1715], ["H", "2i", 0.3866, 0.2896, 0.3422], ["H", "2i", 0.3948, 0.5956, 0.3952], ["H", "2i", 0.4582, 0.3816, 0.0381], ["H", "2i", 0.4833, 0.0155, 0.1195], ["H", "2i", 0.4934, 0.9382, 0.3039], ["H", "2i", 0.4867, 0.8625, 0.796], ["C", "2i", 0.0043, 0.8823, 0.7276], ["C", "2i", 0.0194, 0.204, 0.3517], ["C", "2i", 0.0814, 0.3662, 0.7942], ["C", "2i", 0.1042, 0.7274, 0.5496], ["C", "2i", 0.1511, 0.0566, 0.2025], ["C", "2i", 0.1768, 0.949, 0.119], ["C", "2i", 0.1583, 0.915, 0.7369], ["C", "2i", 0.1914, 0.1991, 0.331], ["C", "2i", 0.2456, 0.3617, 0.8092], ["C", "2i", 0.2722, 0.1013, 0.2461], ["C", "2i", 0.2693, 0.2695, 0.4003], ["C", "2i", 0.2772, 0.3575, 0.9398], ["C", "2i", 0.3634, 0.3755, 0.6901], ["C", "2i", 0.4294, 0.3786, 0.9417], ["C", "2i", 0.4498, 0.0466, 0.2159], ["C", "2i", 0.4554, 0.6023, 0.1775], ["C", "2i", 0.4867, 0.6068, 0.3036], ["O", "2i", 0.0367, 0.3582, 0.6935], ["S", "2i", 0.0642, 0.6021, 0.0556]], "relaxed_in": "r²SCAN+rVV10", "starting_structure": "a measured one from the Crystallography Open Database"}, "ground_state": {"method": "r²SCAN+rVV10", "program": "our DFT code", "energy_above_hull_meV_per_atom": 151, "magnetic_order": "none"}, "notes_on_the_results": {"notes": ["The basins leave out 3% of the cell, where the density is under 0.001 electrons per bohr³."]}, "run_times": {"this_property": ["Our DFT code, r²SCAN+rVV10 single point with Bader charges (78 atoms, 64 k-points): 65 s on 16 vCPUs (Intel Xeon)."]}}